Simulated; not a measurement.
{"formula": "C22H32Cl2Cu2N6O10", "space_group": "P-1", "property": "magnetic ground state among collinear orders", "method": {"name": "r²SCAN+rVV10", "program": "dft", "known_error": "On insulators without a U in our tests, it told rightly whether a magnet has a net moment or is an antiferromagnet in 124 of 135, missed measured ordered moments by 0.4 μB on average, and gave an order to 9 of 22 that really have none. Its competing phases and elements may have used any of our builds. Put on one zero, their energies agreed within 0.13 meV per atom in nine of ten, but about one magnetic run in fifty ended in another state."}, "notes": ["The moments are spins alone, and a site's is that within a sphere whose radius is about 0.4 of its atom's shortest bond.", "A label such as N1 counts that element's sites, in the structure's order.", "Without a U, the gap in r²SCAN+rVV10 of a compound with moments on an open d shell can be several times too narrow."], "caution": "Some of these results are doubtful; see the notes after them.", "structure": {"cell": {"a": 7.127, "b": 8.532, "c": 10.71, "alpha": 92.99, "beta": 97.91, "gamma": 93.47}, "sites": [["N", "2i", 0.0255, 0.4419, 0.1271], ["N", "2i", 0.1337, 0.1103, 0.1952], ["N", "2i", 0.2811, 0.2398, 0.4223], ["H", "2i", 0.0303, 0.2729, 0.9798], ["H", "2i", 0.0082, 0.078, 0.1392], ["H", "2i", 0.0271, 0.9932, 0.3394], ["H", "2i", 0.0713, 0.4958, 0.8325], ["H", "2i", 0.0944, 0.7935, 0.4702], ["H", "2i", 0.1834, 0.7341, 0.9525], ["H", "2i", 0.1905, 0.8858, 0.2666], ["H", "2i", 0.2239, 0.889, 0.6908], ["H", "2i", 0.2379, 0.0975, 0.1395], ["H", "2i", 0.2283, 0.6329, 0.1674], ["H", "2i", 0.2763, 0.4909, 0.0509], ["H", "2i", 0.3293, 0.0127, 0.4839], ["H", "2i", 0.412, 0.718, 0.8318], ["H", "2i", 0.417, 0.2424, 0.6043], ["H", "2i", 0.4528, 0.072, 0.3594], ["H", "2i", 0.4585, 0.4458, 0.7534], ["Cu", "2i", 0.1475, 0.3316, 0.2779], ["C", "2i", 0.0741, 0.6559, 0.983], ["C", "2i", 0.1599, 0.0034, 0.2997], ["C", "2i", 0.1653, 0.5569, 0.0856], ["C", "2i", 0.1783, 0.7206, 0.5328], ["C", "2i", 0.2116, 0.5694, 0.4829], ["C", "2i", 0.2473, 0.7711, 0.6559], ["C", "2i", 0.3107, 0.4683, 0.5676], ["C", "2i", 0.3185, 0.0762, 0.3975], ["C", "2i", 0.3407, 0.3094, 0.5315], ["C", "2i", 0.3535, 0.6748, 0.7367], ["C", "2i", 0.3813, 0.5247, 0.6921], ["O", "2i", 0.1514, 0.5326, 0.3644], ["O", "2i", 0.1949, 0.2149, 0.7928], ["O", "2i", 0.2642, 0.0128, 0.9321], ["O", "2i", 0.4141, 0.2683, 0.9796], ["O", "2i", 0.496, 0.1086, 0.8103], ["Cl", "2i", 0.3431, 0.1516, 0.8785]], "relaxed_in": "r²SCAN+rVV10", "starting_structure": "a measured one from the Crystallography Open Database"}, "values": {"magnetic_order": "antiferromagnetic", "kind_of_order_is_decided_in_this_method": true, "net_moment_μB_per_formula_unit": 0.0, "site_moments_μB": {"N1": [0.03, -0.03], "N2": [0.03, -0.03], "N3": [0.06, -0.06], "Cu": [0.61, -0.61], "O1": [0.08, -0.08]}, "list_of_orders": [{"order": "spins opposed in all of the Cu–Cu pairs at 6.11 Å, all at 6.81 Å, all at 6.87 Å and none at 7.95 Å", "energy_meV_per_magnetic_atom": -2.1}, {"order": "spins opposed in all of the Cu–Cu pairs at 6.11 Å, none at 6.81 Å, all at 6.87 Å and none at 7.95 Å", "energy_meV_per_magnetic_atom": -2.1}, {"order": "the ground state's order (spins opposed in all of the Cu–Cu pairs at 6.11 Å, all at 6.81 Å, all at 6.87 Å and all at 7.95 Å)", "energy_meV_per_magnetic_atom": -2.1}, {"order": "spins opposed in all of the Cu–Cu pairs at 6.11 Å, none at 6.81 Å, all at 6.87 Å and all at 7.95 Å", "energy_meV_per_magnetic_atom": -2.0}, {"order": "parallel spins", "energy_meV_per_magnetic_atom": 0}]}, "ground_state": {"method": "r²SCAN+rVV10", "program": "dft", "energy_above_hull_meV_per_atom": 423}, "notes_on_the_results": {"notes": ["The formula unit of a net moment is C11H16ClCuN3O5.", "By their coarse meshes of k-points, the list's energies can be several meV off.", "Spins are opposed in all of the Cu–Cu pairs at 6.11 Å and in all at 6.81 Å. The spins form alternating (001) layers, 4.7 to 5.9 Å apart. With its spins parallel, the net moment is 1.00 μB per formula unit, which counts the spin outside the spheres too.", "This is the lowest state found from 17 collinear starts. The list's distances and energies, per Cu, are from rougher runs with fewer k-points, on the structure relaxed from parallel spins. With the two compared states relaxed and with the full k-points, this state lies 2.1 meV per Cu below parallel spins. The list leaves out further states, from −2.0 up."]}}